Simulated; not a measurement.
{"formula": "BaLa2BeO5", "space_group": "P2_1/c", "property": "electric field gradients and quadrupole couplings", "method": {"name": "r²SCAN", "program": "dft", "known_error": "In our tests on 74 crystals, 83 quadrupole couplings of various elements lay typically 10% from the measured ones, and within 25% four times in five, though small ones can be far off."}, "notes": ["The gradients are for atoms at rest. Vzz is the tensor's principal value of largest size. A coupling is the size of eQVzz/h, for the isotope's tabulated quadrupole moment Q (Stone, IAEA, INDC(NDS)-0833, 2021). A site's number counts its element's sites in the structure's order.", "The remaining notes are on the crystal's structure and ground state.", "The gap in r²SCAN is typically 20 to 30% too narrow, by our tests."], "caution": "Some of these results are doubtful; see the notes after them.", "values": {"sites": {"Ba": {"Vzz_1e21_V_per_m2": 8.4, "asymmetry": 0.5, "isotope": "137Ba", "quadrupole_coupling_size_MHz": 47.9, "highest_NQR_line_MHz": 24.9}, "La1": {"Vzz_1e21_V_per_m2": 6.93, "asymmetry": 0.87, "Vzz_axis": "along c", "isotope": "139La", "quadrupole_coupling_size_MHz": 34.5, "highest_NQR_line_MHz": 6.79}, "La2": {"Vzz_1e21_V_per_m2": 7.14, "asymmetry": 0.9, "Vzz_axis": "at 52° to its shortest bond (to O)", "isotope": "139La", "quadrupole_coupling_size_MHz": 35.6, "highest_NQR_line_MHz": 6.96}, "Be": {"Vzz_1e21_V_per_m2": 0.166, "asymmetry": 0.87, "isotope": "9Be", "quadrupole_coupling_size_MHz": 0.212, "highest_NQR_line_MHz": 0.119}, "O1": {"Vzz_1e21_V_per_m2": 0.98, "asymmetry": 0.38, "isotope": "17O", "quadrupole_coupling_size_MHz": 0.604, "highest_NQR_line_MHz": 0.176}, "O2": {"Vzz_1e21_V_per_m2": 1.43, "asymmetry": 0.15, "isotope": "17O", "quadrupole_coupling_size_MHz": 0.888, "highest_NQR_line_MHz": 0.265}, "O3": {"Vzz_1e21_V_per_m2": 1.42, "asymmetry": 0.68, "isotope": "17O", "quadrupole_coupling_size_MHz": 0.879, "highest_NQR_line_MHz": 0.245}, "O4": {"Vzz_1e21_V_per_m2": -1.52, "asymmetry": 0.67, "isotope": "17O", "quadrupole_coupling_size_MHz": 0.941, "highest_NQR_line_MHz": 0.263}, "O5": {"Vzz_1e21_V_per_m2": -1.08, "asymmetry": 0.61, "isotope": "17O", "quadrupole_coupling_size_MHz": 0.671, "highest_NQR_line_MHz": 0.189}}}, "structure": {"cell": {"a": 7.508, "b": 6.819, "c": 9.905, "beta": 90.69}, "sites": [["Ba", "4e", 0.0196, 0.0825, 0.3276], ["La", "4e", 0.2539, 0.5915, 0.4774], ["La", "4e", 0.4764, 0.083, 0.3246], ["Be", "4e", 0.259, 0.1922, 0.5969], ["O", "4e", 0.0702, 0.1938, 0.0629], ["O", "4e", 0.2747, 0.5159, 0.011], ["O", "4e", 0.275, 0.1315, 0.766], ["O", "4e", 0.2819, 0.6656, 0.7166], ["O", "4e", 0.4388, 0.1825, 0.0645]], "relaxed_in": "r²SCAN", "starting_structure": "a measured one from the Crystallography Open Database"}, "ground_state": {"method": "r²SCAN", "program": "dft", "energy_above_hull_meV_per_atom": 0, "magnetic_order": "none"}, "notes_on_the_results": {"notes": ["Where the asymmetry is near 1, Vzz's sign and axis say little."]}, "run_times": {"this_property": ["r²SCAN single point with electric field gradients (36 atoms, 72 k-points): 18 s on 16 vCPUs (AMD EPYC)."]}}